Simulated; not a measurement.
{"formula": "ScRh2Si", "space_group": "Cmcm", "property": "plasma frequency and Fermi velocity", "method": {"name": "r²SCAN", "program": "The DFT code and BoltzTraP2 26.3.1", "known_error": "In our tests on 28 metals, its plasma frequencies missed the measured ones by 13% in the median and were mostly too high, most of all in the magnets Fe and FeSn, at 1.7 and 2.6 times the measured."}, "notes": ["BoltzTraP2 interpolated the bands from 5340 irreducible k-points. The sums over the Fermi surface are at 300 K, without spin–orbit coupling. The plasma frequency is Drude's, unscreened. All electrons are taken to have one mean free path λ, which isn't calculated. Correlations that make electrons heavier are left out."], "values": {"plasma_frequency_eV": 3.86, "rms_fermi_velocity_1e5_m_per_s": 4.47, "resistivity_times_mean_free_path_1e-16_ohm_m2": 15.7, "lowest_plasma_frequency_eV": 3.73, "highest_plasma_frequency_eV": 4.09, "resistivity_times_mean_free_path_along_best_axis_1e-16_ohm_m2": 14.8, "resistivity_times_mean_free_path_along_worst_axis_1e-16_ohm_m2": 16.7}, "structure": {"cell": {"a": 3.082, "b": 10.729, "c": 7.208}, "sites": [["Sc", "4c", 0, 0.0294, 0.25], ["Rh", "8f", 0, 0.3628, 0.044], ["Si", "4c", 0, 0.7562, 0.25]], "relaxed_in": "r²SCAN", "starting_structure": "a calculated one from the Open Quantum Materials Database"}, "ground_state": {"method": "r²SCAN", "program": "dft", "energy_above_hull_meV_per_atom": 43, "magnetic_order": "none"}, "notes_on_the_results": {"notes": ["The plasma frequency is 4.09 eV along c, 3.74 along a and 3.73 along b, with a root mean square of 3.86. On their own k-mesh, these sums have 0.42 states per eV and atom at the Fermi level.", "The resistivity times λ is 14.8 × 10⁻¹⁶ Ω m² along c, 15.7 along a and 16.7 along b, with a harmonic mean of 15.7."]}, "run_times": {"this_property": ["r²SCAN single point with band energies (8 atoms, 432 k-points, bands at 120 k-points): 18 s on 4 vCPUs (AMD EPYC).", "r²SCAN single point with band energies, 12 runs (8 atoms, 432 k-points): from 10 s (bands at 320 k-points) to 20 s (bands at 1,335 k-points) on 16 vCPUs (AMD EPYC), summing to 2.8 min.", "BoltzTraP2, band interpolation and Boltzmann transport, 4 runs (8 atoms, 4 bands): from 4 s (120 irreducible k-points) to 23 s (1,985 irreducible k-points) on 4 vCPUs (AMD EPYC), summing to 38 s.", "BoltzTraP2, band interpolation and Boltzmann transport (8 atoms, 4 bands, 5,340 irreducible k-points): 86 s on 32 vCPUs (Intel Xeon).", "Together these used 94 vCPU-minutes."]}}